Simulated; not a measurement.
{"formula": "La5ZnGa2", "space_group": "I4/mcm", "property": "electric field gradients and quadrupole couplings", "method": {"name": "r²SCAN", "program": "dft", "known_error": "These runs use the DFT code's usual PAW data, as the ground state did."}, "notes": ["The gradients are for atoms at rest. Vzz is the tensor's principal value of largest size. A coupling is the size of eQVzz/h, for the isotope's tabulated quadrupole moment Q (Stone, IAEA, INDC(NDS)-0833, 2021). A site's number counts its element's sites in the structure's order.", "The gradients are those of the magnetic state, whose order, uneven filling of the orbitals or slight distortion can give a site a gradient or an asymmetry that the structure's symmetry forbids. Where it makes a site's atoms differ, the largest is given. An NQR line leaves out the hyperfine field of that order, which would split it."], "caution": "Some of these results are doubtful; see the notes after them.", "structure": {"cell": {"a": 7.974, "c": 15.076}, "sites": [["La", "4c", 0, 0, 0], ["La", "16l", 0.1765, 0.6765, 0.1502], ["Zn", "4a", 0, 0, 0.25], ["Ga", "8h", 0.3863, 0.8863, 0]], "relaxed_in": "r²SCAN", "starting_structure": "a calculated one from the Alexandria database"}, "values": {"sites": {"La1": {"Vzz_1e21_V_per_m2": 11.6, "asymmetry": 0.0, "isotope": "139La", "quadrupole_coupling_size_MHz": 57.8, "highest_NQR_line_MHz": 12.4}, "La2": {"Vzz_1e21_V_per_m2": 7.14, "asymmetry": 0.14, "isotope": "139La", "quadrupole_coupling_size_MHz": 35.6, "highest_NQR_line_MHz": 7.61}, "Zn": {"Vzz_1e21_V_per_m2": 0.96, "asymmetry": 0.0, "isotope": "67Zn", "quadrupole_coupling_size_MHz": 2.82, "highest_NQR_line_MHz": 0.847}, "Ga": {"Vzz_1e21_V_per_m2": -1.11, "asymmetry": 0.84, "Vzz_axis": "along c", "isotope": "69Ga", "quadrupole_coupling_size_MHz": 4.59, "highest_NQR_line_MHz": 2.55}}}, "ground_state": {"method": "r²SCAN", "program": "dft", "energy_above_hull_meV_per_atom": 41, "magnetic_order": "ferromagnetic", "kind_of_order_is_decided_in_this_method": false}, "notes_on_the_results": {"notes": ["By Löwdin's projections in the DFT code, Ga's p orbital along the axis of Vzz holds 0.84 electrons, and the two across it 0.77 each on average. These counts move charge from anions to cations, so they compare only between sites with like neighbours, and to about 0.03 electron. In our tests an imbalance of under 0.2 electron followed the gradient poorly.", "At La1, La2 and Zn, a coarser mesh of k-points may change the gradient by up to a quarter, or by 0.04 × 10²¹ V/m² where it is small.", "Where the asymmetry is near 1, Vzz's sign and axis say little.", "The remaining notes are on the crystal's structure and ground state.", "Started from a learned potential's guess instead, DFT relaxes the crystal into another form, with space group I4/mcm and 29.32 Å³ per atom, which is 22 meV per atom lower, and which the energy above the hull doesn't count.", "DFT often gives a metal weak moments that the real one lacks, so this one's may not be real."]}, "run_times": {"this_property": ["r²SCAN single point with electric field gradients (16 atoms, 432 k-points, spin-polarised): 2.3 min on 16 vCPUs (Intel Xeon).", "r²SCAN single point with electric field gradients on a coarser k-mesh as a check (16 atoms, 200 k-points, spin-polarised): 4.4 min on 4 vCPUs (Intel Xeon).", "r²SCAN single point, 2 runs (16 atoms, 200 k-points, spin-polarised): 72 to 75 s each on 16 vCPUs (AMD EPYC).", "Together these used 94 vCPU-minutes."]}}